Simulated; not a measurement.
{"material": "amorphous Si₀.₇In₀.₃O₁.₈₅ on 4H-SiC", "family": "amorphous insulators on GaN and silicon carbide", "design": {"channel": "4H-SiC", "host": "Si", "guest": "In", "share": 0.3, "nitrogen": 0}, "what": "one periodic stack of amorphous Si₀.₇In₀.₃O₁.₈₅ and 4H-SiC(0001), with two interfaces", "formula": "In12C120H24O86Si148", "method": "Quenched from the melt with the learned potential PET-MAD, and partly relaxed in r²SCAN with the channel's inner planes held. The barriers use this stack's line-up, HSE06 edges for the channel, and dielectric-dependent PBE0 edges for the vibrating glass. The channel is two mirrored halves, whose backs are capped with hydrogen and face each other across a gap.", "check_against_measurements": {"summary": "Barriers for holes were compared with 18 photoemission values from three groups, mostly of simple oxides on GaN. A change of insulator within one group's values was 0.63 eV off, against 1.03 eV for predicting no change, but among the metal oxides alone it was hardly better than predicting no change. Barriers for electrons failed the same check (1.6 eV off, no better than no change), and oxynitrides, the interface's own dipole and the other properties are unchecked.", "properties": {"barrier for holes": {"bar": "missed, with an error in a change of 0.63 eV, where 0.5 was allowed and predicting no change gives 1.03", "least_change_taken_as_resolved": "0.65 eV"}}, "failed": {"barrier for electrons": "an error in a change of 1.63 eV, against a bar of 0.50 and 1.60 for predicting no change"}}, "known_limit": "Against 12 measured cases on GaN and SiC, ten of this method's conduction edges were within about 0.8 eV, as often high as low. MgO's was about 3 eV too low, and that of an oxide of Al and Ti 1.5 eV too high. So a change in the barrier for electrons between insulators was no better than predicting none.", "caveats": ["By our own rule, a cell is partly crystallised if its cations' strongest Bragg peak is over half a perfect crystal's. Glassy ones have 0.15 to 0.4 of it, and some lie between.", "The hybrid's gaps of these glasses can miss those of real films by about 2 eV either way. Silica's is 9.9 eV against a measured 8.9 (Afanas'ev and Stesmans, 2000), and MgO's barriers on GaN are 2.3 eV for holes and 0.1 for electrons, against a measured 1.2 and 2.8 (Supardan and colleagues, 2019)."], "against_photoemission": "This very pair wasn't compared. In the check's SiO₂ on 4H-SiC, the insulator's conduction edge over the channel's valence edge is 0.13 eV above one group's measured value, and the barrier for holes is 0.88 eV above one group's measured value. This design may miss by another amount.", "quench_ps": 13.8, "partly_crystallised": false, "strongest_bragg_peak_of_the_cations": 0.272, "barriers_ev": {"electrons": null, "holes": null}, "r2scan_gap_at_one_k_point_ev": 0.213, "largest_force_left_ev_angstrom": 0.084, "structure_from_learned_potential": {"lattice_angstrom": [[9.228, 5.328, 0.0], [-9.228, 5.328, 0.0], [0.0, 0.0, 46.8]], "sites_fractional": [["Si", 0.0021, 0.5051, 0.589], ["Si", 0.1692, 0.8365, 0.5876], ["Si", 0.9965, 0.0029, 0.5856], ["Si", 0.1706, 0.3317, 0.5856], ["Si", 0.3356, 0.6666, 0.5862], ["Si", 0.326, 0.1607, 0.5846], ["Si", 0.5037, 0.5027, 0.5838], ["Si", 0.6678, 0.8389, 0.5845], ["Si", 0.497, 0.001, 0.5873], ["Si", 0.6607, 0.3318, 0.5853], ["Si", 0.834, 0.6728, 0.5865], ["Si", 0.8332, 0.1699, 0.5837], ["C", 0.1672, 0.6676, 0.5737], ["C", 0.3328, 0.9988, 0.5717], ["C", 0.163, 0.1653, 0.5712], ["C", 0.3347, 0.5004, 0.572], ["C", 0.499, 0.835, 0.5726], ["C", 0.4959, 0.3317, 0.5713], ["C", 0.6686, 0.6713, 0.5716], ["C", 0.8331, 0.003, 0.5702], ["C", 0.6646, 0.168, 0.5723], ["C", 0.8332, 0.5021, 0.5741], ["C", 0.0013, 0.8366, 0.5732], ["C", 0.0039, 0.3392, 0.5737], ["Si", 0.1665, 0.6667, 0.5328], ["Si", 0.3331, 0.9993, 0.532], ["Si", 0.1656, 0.166, 0.5315], ["Si", 0.3334, 0.5, 0.5318], ["Si", 0.4994, 0.8338, 0.5322], ["Si", 0.499, 0.3326, 0.5315], ["Si", 0.6674, 0.6678, 0.5316], ["Si", 0.8334, 0.0003, 0.5311], ["Si", 0.6655, 0.1665, 0.532], ["Si", 0.8339, 0.5006, 0.5327], ["Si", 0.0005, 0.8342, 0.5325], ["Si", 0.0011, 0.3352, 0.5324], ["C", 0.1667, 0.5, 0.5184], ["C", 0.3333, 0.8333, 0.5184], ["C", 0.1667, 1.0, 0.5184], ["C", 0.3333, 0.3333, 0.5184], ["C", 0.5, 0.6667, 0.5184], ["C", 0.5, 0.1667, 0.5184], ["C", 0.6667, 0.5, 0.5184], ["C", 0.8333, 0.8333, 0.5184], ["C", 0.6667, 1.0, 0.5184], ["C", 0.8333, 0.3333, 0.5184], ["C", 0.0, 0.6667, 0.5184], ["C", 0.0, 0.1667, 0.5184], ["Si", 0.1667, 0.5, 0.478], ["Si", 0.3333, 0.8333, 0.478], ["Si", 0.1667, 1.0, 0.478], ["Si", 0.3333, 0.3333, 0.478], ["Si", 0.5, 0.6667, 0.478], ["Si", 0.5, 0.1667, 0.478], ["Si", 0.6667, 0.5, 0.478], ["Si", 0.8333, 0.8333, 0.478], ["Si", 0.6667, 1.0, 0.478], ["Si", 0.8333, 0.3333, 0.478], ["Si", 0.0, 0.6667, 0.478], ["Si", 0.0, 0.1667, 0.478], ["C", 0.1667, 0.6667, 0.4645], ["C", 0.3333, 0.0, 0.4645], ["C", 0.1667, 0.1667, 0.4645], ["C", 0.3333, 0.5, 0.4645], ["C", 0.5, 0.8333, 0.4645], ["C", 0.5, 0.3333, 0.4645], ["C", 0.6667, 0.6667, 0.4645], ["C", 0.8333, 0.0, 0.4645], ["C", 0.6667, 0.1667, 0.4645], ["C", 0.8333, 0.5, 0.4645], ["C", 0.0, 0.8333, 0.4645], ["C", 0.0, 0.3333, 0.4645], ["Si", 0.1667, 0.6667, 0.4241], ["Si", 0.3333, 0.0, 0.4241], ["Si", 0.1667, 0.1667, 0.4241], ["Si", 0.3333, 0.5, 0.4241], ["Si", 0.5, 0.8333, 0.4241], ["Si", 0.5, 0.3333, 0.4241], ["Si", 0.6667, 0.6667, 0.4241], ["Si", 0.8333, 0.0, 0.4241], ["Si", 0.6667, 0.1667, 0.4241], ["Si", 0.8333, 0.5, 0.4241], ["Si", 0.0, 0.8333, 0.4241], ["Si", 0.0, 0.3333, 0.4241], ["C", 1.0, 0.5, 0.4108], ["C", 0.1667, 0.8333, 0.4108], ["C", 0.0, 0.0, 0.4108], ["C", 0.1667, 0.3333, 0.4108], ["C", 0.3333, 0.6667, 0.4108], ["C", 0.3333, 0.1667, 0.4108], ["C", 0.5, 0.5, 0.4108], ["C", 0.6667, 0.8333, 0.4108], ["C", 0.5, 1.0, 0.4108], ["C", 0.6667, 0.3333, 0.4108], ["C", 0.8333, 0.6667, 0.4108], ["C", 0.8333, 0.1667, 0.4108], ["Si", 1.0, 0.5, 0.3704], ["Si", 0.1667, 0.8333, 0.3704], ["Si", 0.0, 0.0, 0.3704], ["Si", 0.1667, 0.3333, 0.3704], ["Si", 0.3333, 0.6667, 0.3704], ["Si", 0.3333, 0.1667, 0.3704], ["Si", 0.5, 0.5, 0.3704], ["Si", 0.6667, 0.8333, 0.3704], ["Si", 0.5, 1.0, 0.3704], ["Si", 0.6667, 0.3333, 0.3704], ["Si", 0.8333, 0.6667, 0.3704], ["Si", 0.8333, 0.1667, 0.3704], ["C", 0.1667, 0.6667, 0.3569], ["C", 0.3333, 0.0, 0.3569], ["C", 0.1667, 0.1667, 0.3569], ["C", 0.3333, 0.5, 0.3569], ["C", 0.5, 0.8333, 0.3569], ["C", 0.5, 0.3333, 0.3569], ["C", 0.6667, 0.6667, 0.3569], ["C", 0.8333, 0.0, 0.3569], ["C", 0.6667, 0.1667, 0.3569], ["C", 0.8333, 0.5, 0.3569], ["C", 0.0, 0.8333, 0.3569], ["C", 0.0, 0.3333, 0.3569], ["H", 0.1667, 0.6667, 0.334], ["H", 0.3333, 0.0, 0.334], ["H", 0.1667, 0.1667, 0.334], ["H", 0.3333, 0.5, 0.334], ["H", 0.5, 0.8333, 0.334], ["H", 0.5, 0.3333, 0.334], ["H", 0.6667, 0.6667, 0.334], ["H", 0.8333, 0.0, 0.334], ["H", 0.6667, 0.1667, 0.334], ["H", 0.8333, 0.5, 0.334], ["H", 0.0, 0.8333, 0.334], ["H", 0.0, 0.3333, 0.334], ["Si", 0.9973, 0.4957, 0.998], ["Si", 0.1644, 0.8333, 0.001], ["Si", 0.9991, 0.0027, 0.9993], ["Si", 0.1711, 0.3341, 0.0011], ["Si", 0.3304, 0.6663, 0.9984], ["Si", 0.3296, 0.1642, 0.0006], ["Si", 0.5005, 0.5054, 0.0012], ["Si", 0.6684, 0.8343, 0.0001], ["Si", 0.4962, 0.0008, 0.9992], ["Si", 0.6641, 0.3395, 0.9979], ["Si", 0.829, 0.6705, 0.0006], ["Si", 0.8393, 0.1746, 0.9983], ["C", 0.1631, 0.6648, 0.0126], ["C", 0.3325, 0.0, 0.0148], ["C", 0.1662, 0.1661, 0.0143], ["C", 0.3339, 0.5033, 0.014], ["C", 0.499, 0.835, 0.0122], ["C", 0.4973, 0.3345, 0.0128], ["C", 0.6648, 0.6686, 0.0155], ["C", 0.8325, 0.0044, 0.0128], ["C", 0.6668, 0.1708, 0.0109], ["C", 0.832, 0.5015, 0.0123], ["C", 0.9982, 0.835, 0.0134], ["C", 0.003, 0.3352, 0.0138], ["Si", 0.1657, 0.6657, 0.0531], ["Si", 0.3333, 0.9999, 0.0542], ["Si", 0.1664, 0.1662, 0.054], ["Si", 0.3335, 0.501, 0.0538], ["Si", 0.4996, 0.8336, 0.053], ["Si", 0.4998, 0.3335, 0.0534], ["Si", 0.6663, 0.6671, 0.0545], ["Si", 0.8333, 0.0012, 0.0532], ["Si", 0.6669, 0.1676, 0.0526], ["Si", 0.8332, 0.5, 0.053], ["Si", 0.9996, 0.8337, 0.0536], ["Si", 0.0005, 0.3337, 0.0535], ["C", 0.1667, 0.5, 0.0671], ["C", 0.3333, 0.8333, 0.0671], ["C", 0.1667, 1.0, 0.0671], ["C", 0.3333, 0.3333, 0.0671], ["C", 0.5, 0.6667, 0.0671], ["C", 0.5, 0.1667, 0.0671], ["C", 0.6667, 0.5, 0.0671], ["C", 0.8333, 0.8333, 0.0671], ["C", 0.6667, 1.0, 0.0671], ["C", 0.8333, 0.3333, 0.0671], ["C", 0.0, 0.6667, 0.0671], ["C", 0.0, 0.1667, 0.0671], ["Si", 0.1667, 0.5, 0.1076], ["Si", 0.3333, 0.8333, 0.1076], ["Si", 0.1667, 1.0, 0.1076], ["Si", 0.3333, 0.3333, 0.1076], ["Si", 0.5, 0.6667, 0.1076], ["Si", 0.5, 0.1667, 0.1076], ["Si", 0.6667, 0.5, 0.1076], ["Si", 0.8333, 0.8333, 0.1076], ["Si", 0.6667, 1.0, 0.1076], ["Si", 0.8333, 0.3333, 0.1076], ["Si", 0.0, 0.6667, 0.1076], ["Si", 0.0, 0.1667, 0.1076], ["C", 0.1667, 0.6667, 0.1211], ["C", 0.3333, 0.0, 0.1211], ["C", 0.1667, 0.1667, 0.1211], ["C", 0.3333, 0.5, 0.1211], ["C", 0.5, 0.8333, 0.1211], ["C", 0.5, 0.3333, 0.1211], ["C", 0.6667, 0.6667, 0.1211], ["C", 0.8333, 0.0, 0.1211], ["C", 0.6667, 0.1667, 0.1211], ["C", 0.8333, 0.5, 0.1211], ["C", 0.0, 0.8333, 0.1211], ["C", 0.0, 0.3333, 0.1211], ["Si", 0.1667, 0.6667, 0.1614], ["Si", 0.3333, 0.0, 0.1614], ["Si", 0.1667, 0.1667, 0.1614], ["Si", 0.3333, 0.5, 0.1614], ["Si", 0.5, 0.8333, 0.1614], ["Si", 0.5, 0.3333, 0.1614], ["Si", 0.6667, 0.6667, 0.1614], ["Si", 0.8333, 0.0, 0.1614], ["Si", 0.6667, 0.1667, 0.1614], ["Si", 0.8333, 0.5, 0.1614], ["Si", 0.0, 0.8333, 0.1614], ["Si", 0.0, 0.3333, 0.1614], ["C", 1.0, 0.5, 0.1747], ["C", 0.1667, 0.8333, 0.1747], ["C", 0.0, 0.0, 0.1747], ["C", 0.1667, 0.3333, 0.1747], ["C", 0.3333, 0.6667, 0.1747], ["C", 0.3333, 0.1667, 0.1747], ["C", 0.5, 0.5, 0.1747], ["C", 0.6667, 0.8333, 0.1747], ["C", 0.5, 1.0, 0.1747], ["C", 0.6667, 0.3333, 0.1747], ["C", 0.8333, 0.6667, 0.1747], ["C", 0.8333, 0.1667, 0.1747], ["Si", 1.0, 0.5, 0.2152], ["Si", 0.1667, 0.8333, 0.2152], ["Si", 0.0, 0.0, 0.2152], ["Si", 0.1667, 0.3333, 0.2152], ["Si", 0.3333, 0.6667, 0.2152], ["Si", 0.3333, 0.1667, 0.2152], ["Si", 0.5, 0.5, 0.2152], ["Si", 0.6667, 0.8333, 0.2152], ["Si", 0.5, 1.0, 0.2152], ["Si", 0.6667, 0.3333, 0.2152], ["Si", 0.8333, 0.6667, 0.2152], ["Si", 0.8333, 0.1667, 0.2152], ["C", 0.1667, 0.6667, 0.2287], ["C", 0.3333, 0.0, 0.2287], ["C", 0.1667, 0.1667, 0.2287], ["C", 0.3333, 0.5, 0.2287], ["C", 0.5, 0.8333, 0.2287], ["C", 0.5, 0.3333, 0.2287], ["C", 0.6667, 0.6667, 0.2287], ["C", 0.8333, 0.0, 0.2287], ["C", 0.6667, 0.1667, 0.2287], ["C", 0.8333, 0.5, 0.2287], ["C", 0.0, 0.8333, 0.2287], ["C", 0.0, 0.3333, 0.2287], ["H", 0.1667, 0.6667, 0.2515], ["H", 0.3333, 0.0, 0.2515], ["H", 0.1667, 0.1667, 0.2515], ["H", 0.3333, 0.5, 0.2515], ["H", 0.5, 0.8333, 0.2515], ["H", 0.5, 0.3333, 0.2515], ["H", 0.6667, 0.6667, 0.2515], ["H", 0.8333, 0.0, 0.2515], ["H", 0.6667, 0.1667, 0.2515], ["H", 0.8333, 0.5, 0.2515], ["H", 0.0, 0.8333, 0.2515], ["H", 0.0, 0.3333, 0.2515], ["In", 0.0605, 0.1683, 0.9361], ["In", 0.8869, 0.5239, 0.8215], ["O", 0.8561, 0.3147, 0.8271], ["O", 0.4954, 0.7292, 0.6687], ["O", 0.8023, 0.1869, 0.9151], ["O", 0.1695, 0.1835, 0.6707], ["O", 0.007, 0.9561, 0.7901], ["O", 0.1801, 0.2518, 0.8274], ["O", 0.4681, 0.9994, 0.9643], ["O", 0.0442, 0.7294, 0.8235], ["Si", 0.4205, 0.3245, 0.8915], ["Si", 0.6841, 0.4141, 0.9302], ["O", 0.3164, 0.358, 0.9103], ["Si", 0.1755, 0.8386, 0.8421], ["O", 0.3149, 0.7871, 0.7318], ["O", 0.1464, 0.1749, 0.7249], ["Si", 0.197, 0.0082, 0.8958], ["O", 0.3232, 0.6599, 0.9641], ["O", 0.6371, 0.3291, 0.6201], ["O", 0.8337, 0.4249, 0.9209], ["O", 0.0384, 0.6841, 0.7355], ["In", 0.4335, 0.9841, 0.7176], ["O", 0.8857, 0.1172, 0.8681], ["O", 0.8032, 0.4876, 0.7822], ["O", 0.8193, 0.1798, 0.7089], ["O", 0.2949, 0.4644, 0.6644], ["O", 0.733, 0.7587, 0.8041], ["Si", 0.4739, 0.4502, 0.726], ["O", 0.566, 0.0475, 0.6836], ["O", 0.6742, 0.8162, 0.9658], ["O", 0.2099, 0.6571, 0.6654], ["Si", 0.6249, 0.7437, 0.6894], ["O", 0.692, 0.5021, 0.6624], ["O", 0.2173, 0.9057, 0.7685], ["O", 0.3936, 0.4502, 0.7957], ["O", 0.9832, 0.4713, 0.9638], ["O", 0.8304, 0.6854, 0.6211], ["In", 0.3673, 0.6297, 0.7847], ["O", 0.1877, 0.3217, 0.6201], ["O", 0.3015, 0.8012, 0.8474], ["O", 0.2383, 0.9915, 0.823], ["Si", 0.8219, 0.6656, 0.6555], ["O", 0.1487, 0.5154, 0.8518], ["O", 0.4221, 0.3159, 0.655], ["O", 0.5912, 0.0859, 0.756], ["O", 0.6544, 0.1471, 0.8638], ["Si", 0.7467, 0.0997, 0.886], ["O", 0.5665, 0.5993, 0.7087], ["O", 0.0586, 0.3838, 0.726], ["Si", 0.559, 0.7609, 0.8937], ["O", 0.5256, 0.5083, 0.6186], ["O", 0.687, 0.8639, 0.6192], ["O", 0.325, 0.1405, 0.9657], ["Si", 0.8252, 0.013, 0.6315], ["O", 0.8033, 0.3987, 0.7273], ["O", 0.6581, 0.7251, 0.8726], ["O", 0.1958, 0.3317, 0.9669], ["O", 0.9714, 0.6769, 0.666], ["Si", 0.6823, 0.1864, 0.8302], ["In", 0.8294, 0.6071, 0.7445], ["In", 0.3868, 0.2174, 0.8339], ["O", 0.5455, 0.3145, 0.9096], ["O", 0.7972, 0.0017, 0.7735], ["In", 0.2999, 0.5063, 0.9361], ["O", 0.8211, 0.7894, 0.7495], ["O", 0.4229, 0.6554, 0.8298], ["O", 0.6293, 0.9328, 0.8947], ["Si", 0.5716, 0.4117, 0.6387], ["O", 0.1716, 0.8354, 0.6221], ["O", 0.2834, 0.1722, 0.7865], ["Si", 0.9089, 0.355, 0.7101], ["O", 0.3198, 0.1538, 0.8779], ["O", 0.6534, 0.3519, 0.9629], ["O", 0.3473, 0.6543, 0.6205], ["O", 0.8026, 0.6751, 0.9668], ["O", 0.2987, 0.1426, 0.6185], ["O", 0.4912, 0.0023, 0.6218], ["Si", 0.7131, 0.0404, 0.6903], ["In", 0.8328, 0.6909, 0.8847], ["O", 0.5817, 0.2509, 0.8172], ["Si", 0.6383, 0.986, 0.7778], ["In", 0.0307, 0.2964, 0.8478], ["Si", 0.8322, 0.8683, 0.7793], ["O", 0.1237, 0.2969, 0.7731], ["O", 0.5457, 0.6827, 0.9242], ["Si", 0.1565, 0.3222, 0.7385], ["O", 0.0653, 0.3633, 0.9228], ["O", 0.832, 0.1575, 0.6182], ["In", 0.6558, 0.3007, 0.7634], ["O", 0.0051, 0.5137, 0.6244], ["O", 0.1801, 0.8512, 0.9663], ["Si", 0.3098, 0.6541, 0.8532], ["O", 0.7702, 0.7646, 0.6726], ["O", 0.8086, 0.0332, 0.6645], ["O", 0.0704, 0.0314, 0.9068], ["O", 0.6458, 0.05, 0.81], ["Si", 0.3196, 0.9936, 0.9529], ["O", 0.9697, 0.0083, 0.6205], ["O", 0.1291, 0.874, 0.873], ["O", 0.6659, 0.8893, 0.7078], ["Si", 0.1821, 0.7447, 0.7536], ["Si", 0.3383, 0.6267, 0.6546], ["Si", 0.2685, 0.3157, 0.6489], ["Si", 0.6556, 0.6666, 0.9497], ["Si", 0.249, 0.1673, 0.699], ["O", 0.3294, 0.4528, 0.7384], ["Si", 0.0364, 0.5708, 0.6579], ["O", 0.2966, 0.9852, 0.9189], ["O", 0.2841, 0.0341, 0.6919], ["O", 0.9542, 0.4307, 0.6789], ["Si", 0.9086, 0.3348, 0.9373], ["O", 0.4085, 0.298, 0.7089], ["O", 0.1838, 0.6375, 0.7783], ["In", 0.5982, 0.6086, 0.833], ["O", 0.5851, 0.445, 0.7489], ["O", 0.5187, 0.8245, 0.7727], ["O", 0.6992, 0.5753, 0.923], ["O", 0.7561, 0.5547, 0.8496], ["In", 0.33, 0.006, 0.6457], ["O", 0.0005, 0.0083, 0.9654], ["O", 0.5141, 0.5253, 0.966], ["O", 0.8628, 0.2006, 0.9637], ["Si", 0.2409, 0.2991, 0.795], ["O", 0.3865, 0.6741, 0.8846], ["O", 0.4656, 0.4038, 0.8599], ["Si", 0.1706, 0.9916, 0.7898]]}, "structure_after_r2scan": {"lattice_angstrom": [[9.228, 5.328, 0.0], [-9.228, 5.328, 0.0], [0.0, 0.0, 46.8]], "sites_fractional": [["Si", 0.0031, 0.5016, 0.5883], ["Si", 0.1694, 0.836, 0.5877], ["Si", 0.9968, 0.0005, 0.5848], ["Si", 0.1684, 0.3298, 0.5854], ["Si", 0.3386, 0.6644, 0.5866], ["Si", 0.3251, 0.1646, 0.5832], ["Si", 0.5044, 0.4985, 0.5845], ["Si", 0.6682, 0.8371, 0.5849], ["Si", 0.4982, 0.0019, 0.5872], ["Si", 0.6649, 0.3305, 0.5842], ["Si", 0.8355, 0.6696, 0.5864], ["Si", 0.8334, 0.1673, 0.5839], ["C", 0.1696, 0.667, 0.5744], ["C", 0.3326, 0.0007, 0.5722], ["C", 0.1615, 0.1646, 0.5703], ["C", 0.3357, 0.498, 0.5724], ["C", 0.4997, 0.8345, 0.5731], ["C", 0.498, 0.3305, 0.5712], ["C", 0.6685, 0.6686, 0.5726], ["C", 0.8328, 0.0007, 0.5703], ["C", 0.6661, 0.166, 0.572], ["C", 0.8353, 0.5011, 0.5737], ["C", 0.0015, 0.8342, 0.5731], ["C", 0.0028, 0.3364, 0.5734], ["Si", 0.1671, 0.6667, 0.5329], ["Si", 0.3331, 0.9997, 0.532], ["Si", 0.1651, 0.166, 0.531], ["Si", 0.3337, 0.4996, 0.5319], ["Si", 0.4997, 0.8338, 0.5323], ["Si", 0.4993, 0.3325, 0.5313], ["Si", 0.6672, 0.6673, 0.5319], ["Si", 0.8332, 1.0, 0.531], ["Si", 0.6659, 0.1659, 0.5318], ["Si", 0.8344, 0.5006, 0.5324], ["Si", 0.0005, 0.8336, 0.5323], ["Si", 0.0009, 0.3345, 0.5323], ["C", 0.1667, 0.5, 0.5184], ["C", 0.3333, 0.8333, 0.5184], ["C", 0.1667, 1.0, 0.5184], ["C", 0.3333, 0.3333, 0.5184], ["C", 0.5, 0.6667, 0.5184], ["C", 0.5, 0.1667, 0.5184], ["C", 0.6667, 0.5, 0.5184], ["C", 0.8333, 0.8333, 0.5184], ["C", 0.6667, 1.0, 0.5184], ["C", 0.8333, 0.3333, 0.5184], ["C", 0.0, 0.6667, 0.5184], ["C", 0.0, 0.1667, 0.5184], ["Si", 0.1667, 0.5, 0.478], ["Si", 0.3333, 0.8333, 0.478], ["Si", 0.1667, 1.0, 0.478], ["Si", 0.3333, 0.3333, 0.478], ["Si", 0.5, 0.6667, 0.478], ["Si", 0.5, 0.1667, 0.478], ["Si", 0.6667, 0.5, 0.478], ["Si", 0.8333, 0.8333, 0.478], ["Si", 0.6667, 1.0, 0.478], ["Si", 0.8333, 0.3333, 0.478], ["Si", 0.0, 0.6667, 0.478], ["Si", 0.0, 0.1667, 0.478], ["C", 0.1667, 0.6667, 0.4645], ["C", 0.3333, 0.0, 0.4645], ["C", 0.1667, 0.1667, 0.4645], ["C", 0.3333, 0.5, 0.4645], ["C", 0.5, 0.8333, 0.4645], ["C", 0.5, 0.3333, 0.4645], ["C", 0.6667, 0.6667, 0.4645], ["C", 0.8333, 0.0, 0.4645], ["C", 0.6667, 0.1667, 0.4645], ["C", 0.8333, 0.5, 0.4645], ["C", 0.0, 0.8333, 0.4645], ["C", 0.0, 0.3333, 0.4645], ["Si", 0.1667, 0.6667, 0.4241], ["Si", 0.3333, 0.0, 0.4241], ["Si", 0.1667, 0.1667, 0.4241], ["Si", 0.3333, 0.5, 0.4241], ["Si", 0.5, 0.8333, 0.4241], ["Si", 0.5, 0.3333, 0.4241], ["Si", 0.6667, 0.6667, 0.4241], ["Si", 0.8333, 0.0, 0.4241], ["Si", 0.6667, 0.1667, 0.4241], ["Si", 0.8333, 0.5, 0.4241], ["Si", 0.0, 0.8333, 0.4241], ["Si", 0.0, 0.3333, 0.4241], ["C", 1.0, 0.5, 0.4108], ["C", 0.1667, 0.8333, 0.4108], ["C", 0.0, 0.0, 0.4108], ["C", 0.1667, 0.3333, 0.4108], ["C", 0.3333, 0.6667, 0.4108], ["C", 0.3333, 0.1667, 0.4108], ["C", 0.5, 0.5, 0.4108], ["C", 0.6667, 0.8333, 0.4108], ["C", 0.5, 1.0, 0.4108], ["C", 0.6667, 0.3333, 0.4108], ["C", 0.8333, 0.6667, 0.4108], ["C", 0.8333, 0.1667, 0.4108], ["Si", 1.0, 0.5, 0.3704], ["Si", 0.1667, 0.8333, 0.3704], ["Si", 0.0, 0.0, 0.3704], ["Si", 0.1667, 0.3333, 0.3704], ["Si", 0.3333, 0.6667, 0.3704], ["Si", 0.3333, 0.1667, 0.3704], ["Si", 0.5, 0.5, 0.3704], ["Si", 0.6667, 0.8333, 0.3704], ["Si", 0.5, 1.0, 0.3704], ["Si", 0.6667, 0.3333, 0.3704], ["Si", 0.8333, 0.6667, 0.3704], ["Si", 0.8333, 0.1667, 0.3704], ["C", 0.1667, 0.6667, 0.3569], ["C", 0.3333, 0.0, 0.3569], ["C", 0.1667, 0.1667, 0.3569], ["C", 0.3333, 0.5, 0.3569], ["C", 0.5, 0.8333, 0.3569], ["C", 0.5, 0.3333, 0.3569], ["C", 0.6667, 0.6667, 0.3569], ["C", 0.8333, 0.0, 0.3569], ["C", 0.6667, 0.1667, 0.3569], ["C", 0.8333, 0.5, 0.3569], ["C", 0.0, 0.8333, 0.3569], ["C", 0.0, 0.3333, 0.3569], ["H", 0.1667, 0.6667, 0.334], ["H", 0.3333, 0.0, 0.334], ["H", 0.1667, 0.1667, 0.334], ["H", 0.3333, 0.5, 0.334], ["H", 0.5, 0.8333, 0.334], ["H", 0.5, 0.3333, 0.334], ["H", 0.6667, 0.6667, 0.334], ["H", 0.8333, 0.0, 0.334], ["H", 0.6667, 0.1667, 0.334], ["H", 0.8333, 0.5, 0.334], ["H", 0.0, 0.8333, 0.334], ["H", 0.0, 0.3333, 0.334], ["Si", 0.9969, 0.4927, 0.9981], ["Si", 0.1645, 0.8309, 0.0014], ["Si", 0.9996, 0.9987, 0.9999], ["Si", 0.1707, 0.3323, 0.001], ["Si", 0.3312, 0.665, 0.9985], ["Si", 0.3306, 0.1627, 0.0008], ["Si", 0.5018, 0.5023, 0.002], ["Si", 0.6695, 0.8334, 0.0009], ["Si", 0.4971, 0.9989, 0.9992], ["Si", 0.6665, 0.3386, 0.9976], ["Si", 0.8315, 0.6685, 0.0018], ["Si", 0.8401, 0.1708, 0.9983], ["C", 0.1633, 0.6624, 0.0122], ["C", 0.3332, 0.9985, 0.0146], ["C", 0.1668, 0.1649, 0.0139], ["C", 0.3346, 0.5012, 0.0136], ["C", 0.4999, 0.8336, 0.012], ["C", 0.4991, 0.3323, 0.0124], ["C", 0.6658, 0.6668, 0.0156], ["C", 0.8338, 0.0025, 0.013], ["C", 0.6682, 0.1694, 0.0101], ["C", 0.8333, 0.4996, 0.0124], ["C", 0.9995, 0.8329, 0.0139], ["C", 0.003, 0.3331, 0.0135], ["Si", 0.1655, 0.6651, 0.0532], ["Si", 0.3333, 0.9996, 0.0542], ["Si", 0.1664, 0.166, 0.054], ["Si", 0.3334, 0.5005, 0.0539], ["Si", 0.4996, 0.8333, 0.0532], ["Si", 0.5001, 0.3329, 0.0536], ["Si", 0.6663, 0.6667, 0.0548], ["Si", 0.8335, 0.001, 0.0535], ["Si", 0.6671, 0.1674, 0.0526], ["Si", 0.8334, 0.4995, 0.0533], ["Si", 0.9999, 0.8334, 0.054], ["Si", 0.0005, 0.3332, 0.0536], ["C", 0.1667, 0.5, 0.0671], ["C", 0.3333, 0.8333, 0.0671], ["C", 0.1667, 1.0, 0.0671], ["C", 0.3333, 0.3333, 0.0671], ["C", 0.5, 0.6667, 0.0671], ["C", 0.5, 0.1667, 0.0671], ["C", 0.6667, 0.5, 0.0671], ["C", 0.8333, 0.8333, 0.0671], ["C", 0.6667, 1.0, 0.0671], ["C", 0.8333, 0.3333, 0.0671], ["C", 0.0, 0.6667, 0.0671], ["C", 0.0, 0.1667, 0.0671], ["Si", 0.1667, 0.5, 0.1076], ["Si", 0.3333, 0.8333, 0.1076], ["Si", 0.1667, 1.0, 0.1076], ["Si", 0.3333, 0.3333, 0.1076], ["Si", 0.5, 0.6667, 0.1076], ["Si", 0.5, 0.1667, 0.1076], ["Si", 0.6667, 0.5, 0.1076], ["Si", 0.8333, 0.8333, 0.1076], ["Si", 0.6667, 1.0, 0.1076], ["Si", 0.8333, 0.3333, 0.1076], ["Si", 0.0, 0.6667, 0.1076], ["Si", 0.0, 0.1667, 0.1076], ["C", 0.1667, 0.6667, 0.1211], ["C", 0.3333, 0.0, 0.1211], ["C", 0.1667, 0.1667, 0.1211], ["C", 0.3333, 0.5, 0.1211], ["C", 0.5, 0.8333, 0.1211], ["C", 0.5, 0.3333, 0.1211], ["C", 0.6667, 0.6667, 0.1211], ["C", 0.8333, 0.0, 0.1211], ["C", 0.6667, 0.1667, 0.1211], ["C", 0.8333, 0.5, 0.1211], ["C", 0.0, 0.8333, 0.1211], ["C", 0.0, 0.3333, 0.1211], ["Si", 0.1667, 0.6667, 0.1614], ["Si", 0.3333, 0.0, 0.1614], ["Si", 0.1667, 0.1667, 0.1614], ["Si", 0.3333, 0.5, 0.1614], ["Si", 0.5, 0.8333, 0.1614], ["Si", 0.5, 0.3333, 0.1614], ["Si", 0.6667, 0.6667, 0.1614], ["Si", 0.8333, 0.0, 0.1614], ["Si", 0.6667, 0.1667, 0.1614], ["Si", 0.8333, 0.5, 0.1614], ["Si", 0.0, 0.8333, 0.1614], ["Si", 0.0, 0.3333, 0.1614], ["C", 1.0, 0.5, 0.1747], ["C", 0.1667, 0.8333, 0.1747], ["C", 0.0, 0.0, 0.1747], ["C", 0.1667, 0.3333, 0.1747], ["C", 0.3333, 0.6667, 0.1747], ["C", 0.3333, 0.1667, 0.1747], ["C", 0.5, 0.5, 0.1747], ["C", 0.6667, 0.8333, 0.1747], ["C", 0.5, 1.0, 0.1747], ["C", 0.6667, 0.3333, 0.1747], ["C", 0.8333, 0.6667, 0.1747], ["C", 0.8333, 0.1667, 0.1747], ["Si", 1.0, 0.5, 0.2152], ["Si", 0.1667, 0.8333, 0.2152], ["Si", 0.0, 0.0, 0.2152], ["Si", 0.1667, 0.3333, 0.2152], ["Si", 0.3333, 0.6667, 0.2152], ["Si", 0.3333, 0.1667, 0.2152], ["Si", 0.5, 0.5, 0.2152], ["Si", 0.6667, 0.8333, 0.2152], ["Si", 0.5, 1.0, 0.2152], ["Si", 0.6667, 0.3333, 0.2152], ["Si", 0.8333, 0.6667, 0.2152], ["Si", 0.8333, 0.1667, 0.2152], ["C", 0.1667, 0.6667, 0.2287], ["C", 0.3333, 0.0, 0.2287], ["C", 0.1667, 0.1667, 0.2287], ["C", 0.3333, 0.5, 0.2287], ["C", 0.5, 0.8333, 0.2287], ["C", 0.5, 0.3333, 0.2287], ["C", 0.6667, 0.6667, 0.2287], ["C", 0.8333, 0.0, 0.2287], ["C", 0.6667, 0.1667, 0.2287], ["C", 0.8333, 0.5, 0.2287], ["C", 0.0, 0.8333, 0.2287], ["C", 0.0, 0.3333, 0.2287], ["H", 0.1667, 0.6667, 0.2515], ["H", 0.3333, 0.0, 0.2515], ["H", 0.1667, 0.1667, 0.2515], ["H", 0.3333, 0.5, 0.2515], ["H", 0.5, 0.8333, 0.2515], ["H", 0.5, 0.3333, 0.2515], ["H", 0.6667, 0.6667, 0.2515], ["H", 0.8333, 0.0, 0.2515], ["H", 0.6667, 0.1667, 0.2515], ["H", 0.8333, 0.5, 0.2515], ["H", 0.0, 0.8333, 0.2515], ["H", 0.0, 0.3333, 0.2515], ["In", 0.0412, 0.1584, 0.9388], ["In", 0.8726, 0.5062, 0.826], ["O", 0.8533, 0.3072, 0.8366], ["O", 0.5013, 0.7107, 0.6705], ["O", 0.7516, 0.1935, 0.9195], ["O", 0.1847, 0.1686, 0.6692], ["O", 0.0017, 0.927, 0.7953], ["O", 0.1376, 0.2401, 0.8314], ["O", 0.4673, 0.9954, 0.9641], ["O", 0.0439, 0.7067, 0.8278], ["Si", 0.419, 0.3198, 0.8922], ["Si", 0.6969, 0.4228, 0.9296], ["O", 0.3137, 0.3571, 0.9095], ["Si", 0.1675, 0.8204, 0.847], ["O", 0.3341, 0.7936, 0.7364], ["O", 0.1655, 0.168, 0.7245], ["Si", 0.1884, 0.0044, 0.8978], ["O", 0.3242, 0.6575, 0.964], ["O", 0.6523, 0.3266, 0.6192], ["O", 0.8511, 0.4465, 0.9192], ["O", 0.0577, 0.6969, 0.7381], ["In", 0.4417, 0.9701, 0.7147], ["O", 0.8617, 0.1064, 0.8776], ["O", 0.8234, 0.4691, 0.7846], ["O", 0.8488, 0.1675, 0.7118], ["O", 0.326, 0.4435, 0.6608], ["O", 0.7283, 0.7338, 0.8079], ["Si", 0.4935, 0.4385, 0.7274], ["O", 0.5974, 0.0507, 0.6859], ["O", 0.6799, 0.8162, 0.9663], ["O", 0.2141, 0.6218, 0.6655], ["Si", 0.6362, 0.7294, 0.69], ["O", 0.6996, 0.492, 0.6628], ["O", 0.229, 0.9033, 0.7741], ["O", 0.3709, 0.4297, 0.8016], ["O", 0.9777, 0.461, 0.9636], ["O", 0.8359, 0.6759, 0.6215], ["In", 0.3686, 0.6161, 0.7886], ["O", 0.1808, 0.3164, 0.6199], ["O", 0.2975, 0.7944, 0.8556], ["O", 0.2344, 0.9736, 0.8286], ["Si", 0.8326, 0.6535, 0.6556], ["O", 0.1492, 0.5104, 0.8577], ["O", 0.4375, 0.282, 0.6553], ["O", 0.6096, 0.0728, 0.7584], ["O", 0.6258, 0.1218, 0.8666], ["Si", 0.7172, 0.0931, 0.8921], ["O", 0.583, 0.5897, 0.7107], ["O", 0.0921, 0.3838, 0.7245], ["Si", 0.5627, 0.7624, 0.8977], ["O", 0.5222, 0.486, 0.6195], ["O", 0.6905, 0.8621, 0.6197], ["O", 0.3261, 0.1392, 0.9654], ["Si", 0.8314, 0.0103, 0.6315], ["O", 0.8375, 0.3928, 0.7292], ["O", 0.6768, 0.7489, 0.876], ["O", 0.1899, 0.3293, 0.9661], ["O", 0.9797, 0.6577, 0.6661], ["Si", 0.6825, 0.1759, 0.8344], ["In", 0.8471, 0.5942, 0.7471], ["In", 0.3935, 0.2077, 0.8346], ["O", 0.5524, 0.326, 0.9098], ["O", 0.8014, 0.9805, 0.7776], ["In", 0.3217, 0.5043, 0.939], ["O", 0.8188, 0.7641, 0.7541], ["O", 0.4221, 0.6534, 0.8342], ["O", 0.6079, 0.927, 0.902], ["Si", 0.5819, 0.3978, 0.6391], ["O", 0.1744, 0.8441, 0.6223], ["O", 0.2679, 0.1581, 0.7948], ["Si", 0.9349, 0.3433, 0.7104], ["O", 0.3131, 0.1469, 0.8791], ["O", 0.6646, 0.3565, 0.9619], ["O", 0.3612, 0.6519, 0.6209], ["O", 0.8076, 0.6716, 0.9676], ["O", 0.2914, 0.1584, 0.6179], ["O", 0.4923, 0.0088, 0.6217], ["Si", 0.7379, 0.0324, 0.6924], ["In", 0.8494, 0.7109, 0.8874], ["O", 0.5899, 0.2462, 0.8203], ["Si", 0.6472, 0.9751, 0.7815], ["In", 0.0242, 0.293, 0.8621], ["Si", 0.8298, 0.8445, 0.7833], ["O", 0.1217, 0.277, 0.7728], ["O", 0.5527, 0.6748, 0.9261], ["Si", 0.1771, 0.3126, 0.7394], ["O", 0.0372, 0.3362, 0.9187], ["O", 0.8328, 0.1523, 0.6186], ["In", 0.6857, 0.287, 0.7629], ["O", 0.0079, 0.503, 0.6239], ["O", 0.1788, 0.8476, 0.9664], ["Si", 0.3091, 0.6468, 0.8583], ["O", 0.7821, 0.7527, 0.6732], ["O", 0.8262, 0.0276, 0.6651], ["O", 0.057, 0.0232, 0.9075], ["O", 0.6617, 0.0492, 0.8131], ["Si", 0.3189, 0.9904, 0.9537], ["O", 0.974, 0.0051, 0.6199], ["O", 0.1003, 0.8542, 0.8769], ["O", 0.682, 0.8765, 0.7084], ["Si", 0.1974, 0.7485, 0.7572], ["Si", 0.3496, 0.6028, 0.6539], ["Si", 0.2799, 0.2868, 0.6436], ["Si", 0.6644, 0.6672, 0.9518], ["Si", 0.2668, 0.1629, 0.698], ["O", 0.3511, 0.4378, 0.7419], ["Si", 0.0423, 0.5492, 0.6575], ["O", 0.2912, 0.9803, 0.9195], ["O", 0.2988, 0.0267, 0.6919], ["O", 0.959, 0.4075, 0.6784], ["Si", 0.8999, 0.3328, 0.9371], ["O", 0.4257, 0.2911, 0.7089], ["O", 0.1915, 0.6324, 0.7805], ["In", 0.5956, 0.607, 0.8391], ["O", 0.6069, 0.4271, 0.7491], ["O", 0.5228, 0.8135, 0.7791], ["O", 0.7196, 0.5898, 0.9226], ["O", 0.7656, 0.5657, 0.8551], ["In", 0.3338, 0.0187, 0.6442], ["O", 0.0008, 0.9963, 0.9657], ["O", 0.5188, 0.5209, 0.9662], ["O", 0.8686, 0.1912, 0.963], ["Si", 0.2135, 0.2825, 0.8006], ["O", 0.3924, 0.6627, 0.8885], ["O", 0.465, 0.3947, 0.8601], ["Si", 0.1678, 0.9752, 0.7955]]}, "definitions": "The barrier for holes is the channel's valence edge less the insulator's, and that for electrons is the insulator's conduction edge less the channel's. By our own rule, the glass's valence edge passes over one filled level for every 20 anions, which in oxides usually puts it 0.2 to 0.7 eV under the highest, and with nitrogen can put it further. Its conduction edge passes over up to as many empty levels that are spread over fewer than ten atoms.", "notes_on_the_results": {"why_null": "Most of this design's stacks have no gap, so charge can cross their interfaces and pin the line-up. The mean barriers are left null, as are those of each stack with no gap."}, "run_times": ["r²SCAN and HSE06 on the channel's crystal (8 atoms): 8 s on 16 vCPUs (Intel Xeon).", "melt, quench and vibrations of the glass with PET-MAD, 6 runs (114 atoms): 982 to 2,433 s each on 4 vCPUs (AMD EPYC, Intel Xeon).", "r²SCAN relaxation of the glass in the DFT code, 6 runs (114 atoms): 169 to 871 s each on 16 vCPUs (AMD EPYC).", "levels of the glass in the DFT code, once with HSE06 and twice with dielectric-dependent PBE0, 6 runs (114 atoms): 224 to 429 s each on 16 vCPUs (AMD EPYC, Intel Xeon).", "melt and quench of the insulator on the channel with PET-MAD, 10 runs (294 atoms): 911 to 2,021 s each on 16 vCPUs (AMD EPYC, Intel Xeon).", "r²SCAN relaxation of the stack in the DFT code, 10 runs (390 atoms): 237 to 1,287 s each on 16 vCPUs (AMD EPYC, Intel Xeon)."]}